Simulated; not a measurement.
{"formula": "Sc4FeAl3", "space_group": "P4/mmm", "property": "relaxed structure and formation energy", "method": {"name": "r²SCAN", "program": "dft", "known_error": "On magnetic metals in our tests, it missed measured formation enthalpies by 0.08 eV per atom and volumes by 2% on average. Its competing phases and elements may have used any of our builds. Put on one zero, their energies agreed within 0.13 meV per atom in nine of ten, but about one magnetic run in fifty ended in another state."}, "notes": ["A learned potential took the relaxation's first steps, and DFT finished it. No distortion of lower symmetry was looked for, except any that an order of spins or orbitals brings, so the crystal may be unstable against one.", "The hull is built from a list of measured and predicted phases of these elements, in the same method. Most of those were relaxed by a learned potential and then loosely by DFT, which in a few left the potential's cell as it was.", "In our tests the cohesive energies of 22 transition metals missed by 0.4 eV per atom on average, and a compound carries its elements' errors in proportion.", "The states at the Fermi level are averaged over about 0.1 eV.", "A label such as Sc1 counts that element's sites, in the structure's order.", "The formation energy is relative to hcp Sc (ferromagnetic in r²SCAN, unlike the real metal; the moments lower that metal by about 40 meV per Sc atom), ferromagnetic bcc Fe and fcc Al.", "Our list of phases has no other structure of this formula, so none was compared.", "r²SCAN puts the magnetic metals Cr, Fe and Co too low in energy beside many of their compounds, so one that has been made can seem unstable, most of all where that element is among its competing phases. In our tests, the formation energies of CoSb, Co₂P, Zr₂Co, HfCo₂, FeGe, FeSi and Cr₃Si lay about 0.1 to 0.2 eV per atom above measured ones, but those of Pt's alloys with Cr or Fe (CrPt₃, FePt, FePt₃ and Fe₃Pt) lay about as far below.", "r²SCAN can give a metal moments that are too large, or that the real one lacks, and can choose the wrong order."], "caution": "Some of these results are doubtful; see the notes after them.", "values": {"formation_energy_eV_per_atom": -0.365, "energy_above_hull_meV_per_atom": 35, "cohesive_energy_eV_per_atom": 4.31, "band_gap_eV": 0.0, "states_at_fermi_level_per_eV_per_atom": 0.55, "unenhanced_sommerfeld_coefficient_mJ_per_K2_per_mol_of_atoms": 1.29, "density_g_per_cm3": 3.54, "volume_Å3_per_atom": 18.55, "magnetic_order": "ferromagnetic", "kind_of_order_is_decided_in_this_method": false, "net_moment_μB_per_formula_unit": 1.0, "dimensions_of_bonding": 3, "is_polar": false, "nearest_neighbours_Å": {"Sc–Fe": 2.77, "Sc–Al": 2.92}, "neighbours": {"Sc1": "4 Fe at 2.77 Å, 4 Al at 2.92 Å and 6 Sc (1 at 2.98, 4 at 3.30 and 1 at 3.54 Å)", "Sc2": "8 Al (4 at 2.93 and 4 at 2.94 Å) and 6 Sc (4 at 3.30, 1 at 3.54 and 1 at 3.55 Å)", "Fe": "8 Sc at 2.77 Å and 2 Al at 3.25 Å", "Al1": "8 Sc at 2.93 Å and 4 Al at 3.30 Å", "Al2": "8 Sc (4 at 2.92 and 4 at 2.94 Å), 1 Fe at 3.25 Å and 4 Al at 3.30 Å"}, "shortest_distances_of_other_pairs_Å": {"Fe–Fe": 3.3}, "lowest_mixture_of_other_formulas": [{"formula": "ScAl", "space_group": "Pbam", "share_of_atoms": 0.625, "formation_energy_eV_per_atom": -0.479, "structure_is_from": "OQMD"}, {"formula": "Sc2Al", "space_group": "P6_3/mmc", "share_of_atoms": 0.188, "formation_energy_eV_per_atom": -0.376, "structure_is_from": "the Materials Project"}, {"formula": "ScFe2", "space_group": "Fd-3m", "share_of_atoms": 0.188, "formation_energy_eV_per_atom": -0.164, "structure_is_from": "the Materials Project"}], "energy_above_that_mixture_meV_per_atom": 35}, "structure": {"cell": {"a": 3.302, "c": 13.607}, "sites": [["Sc", "2g", 0, 0, 0.1094], ["Sc", "2g", 0, 0, 0.3695], ["Fe", "1c", 0.5, 0.5, 0], ["Al", "1d", 0.5, 0.5, 0.5], ["Al", "2h", 0.5, 0.5, 0.2387]], "relaxed_in": "r²SCAN", "before_relaxation": {"source": "a calculated one from the Alexandria database", "space_group": "P4/mmm", "cell": {"a": 3.236, "c": 13.973}, "sites": [["Sc", "2g", 0, 0, 0.1048], ["Sc", "2g", 0, 0, 0.3677], ["Fe", "1c", 0.5, 0.5, 0], ["Al", "1d", 0.5, 0.5, 0.5], ["Al", "2h", 0.5, 0.5, 0.2361]]}}, "notes_on_the_results": {"notes": ["The relaxed crystal is itself among the listed phases, one from Alexandria.", "The magnetic order is undecided, since the lowest states are too close to rank with confidence."]}, "run_times": {"relaxation_and_ground_state": ["The learned potential PET-OMat, first guess at the structure, which DFT may not use (8 atoms): 7 s on 4 vCPUs (Intel Xeon).", "r²SCAN single point, 15 runs: from 6 s (8 atoms, 256 k-points, light settings) to 2.0 min (32 atoms, 64 k-points, spin-polarised, light settings) on 4 vCPUs, summing to 9.5 min.", "r²SCAN single point (32 atoms, 64 k-points, spin-polarised, light settings): 48 s on 16 vCPUs (Intel Xeon).", "r²SCAN relaxation, 2 runs (spin-polarised): 36 s (8 atoms, 256 k-points, 6 steps) and 2.1 min (16 atoms, 288 k-points, 5 steps) on 4 vCPUs (Intel Xeon 6975P-C).", "r²SCAN single point, 5 runs (spin-polarised, light settings): from 9 s (8 atoms, 196 k-points) to 50 s (8 atoms, 200 k-points) on 4 vCPUs, summing to 2.2 min.", "r²SCAN single point with band energies (8 atoms, 576 k-points, bands at 162 k-points, spin-polarised): 45 s on 4 vCPUs (Intel Xeon Platinum 8488C).", "Together these used 74 vCPU-minutes."]}}